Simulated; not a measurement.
{"formula": "Rb2LaNpO6", "space_group": "Fm-3m", "property": "band gap", "method": {"name": "HSE06, without phonons or spin–orbit coupling, but for the values that name the coupling", "program": "dft", "known_error": "In our three tests on gaps that end in an empty f level, HSE06 without spin–orbit coupling lay 0 to 1.1 eV above the measured optical gap."}, "notes": ["The change that spin–orbit coupling makes to the gap is from HSE06 made self-consistent with it."], "values": {"band_gap_eV": 3.1, "gap_type": "direct", "valence_top_at": "Γ", "conduction_bottom_at": "Γ", "least_direct_gap_eV": 3.1, "band_gap_with_spin_orbit_eV": 2.61, "gap_type_with_spin_orbit": "indirect", "least_direct_gap_with_spin_orbit_eV": 2.65}, "structure": {"cell": {"a": 8.846}, "sites": [["Rb", "8c", 0.25, 0.25, 0.25], ["La", "4a", 0, 0, 0], ["Np", "4b", 0.5, 0.5, 0.5], ["O", "24e", 0.2717, 0, 0]], "relaxed_in": "r²SCAN", "starting_structure": "a calculated one from the Alexandria database"}, "ground_state": {"method": "r²SCAN", "program": "dft", "energy_above_hull_meV_per_atom": 14, "band_gap_eV": 1.36, "band_gap_with_spin_orbit_eV": 0.95, "magnetic_order": "none"}, "run_times": {"this_property": ["HSE06 single point with band energies, 2 runs (10 atoms): 11 s (3×3×3 k-mesh, bands at 1 k-point) and 73 s (5×5×5 k-mesh, bands at 3 k-points) on 16 vCPUs.", "HSE06+SOC single point with band energies (10 atoms, 3×3×3 k-mesh, bands at 1 k-point): 37 s on 16 vCPUs (AMD EPYC).", "Together these used 32 vCPU-minutes."]}}